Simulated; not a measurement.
{"formula": "W2Rh9Zn", "space_group": "P4/mmm", "property": "relaxed structure and formation energy", "method": {"name": "r²SCAN", "program": "dft", "known_error": "On alloys and other crystals with few anions or none in our tests, it missed measured formation enthalpies by 0.05 eV per atom and volumes by 1.5% on average. Its competing phases and elements may have used any of our builds. Put on one zero, their energies agreed within 0.13 meV per atom in nine of ten, but about one magnetic run in fifty ended in another state."}, "notes": ["A learned potential took the relaxation's first steps, and DFT finished it. No distortion of lower symmetry was looked for, except any that an order of spins or orbitals brings, so the crystal may be unstable against one.", "The values with spin–orbit coupling rest on a further run, with no atom moved. All the others leave it out.", "The hull is built from a list of measured and predicted phases of these elements, in the same method. Most of those were relaxed by a learned potential and then loosely by DFT, which in a few left the potential's cell as it was.", "In our tests the cohesive energies of 22 transition metals missed by 0.4 eV per atom on average, and a compound carries its elements' errors in proportion.", "The states at the Fermi level are averaged over about 0.1 eV.", "A label such as Rh1 counts that element's sites, in the structure's order.", "The formation energy is relative to bcc W, fcc Rh and hcp Zn.", "Our list of phases has no other structure of this formula, so none was compared."], "values": {"formation_energy_eV_per_atom": -0.263, "energy_above_hull_meV_per_atom": 5, "cohesive_energy_eV_per_atom": 5.79, "band_gap_eV": 0.0, "states_at_fermi_level_per_eV_per_atom": 0.67, "unenhanced_sommerfeld_coefficient_mJ_per_K2_per_mol_of_atoms": 1.58, "density_g_per_cm3": 13.46, "volume_Å3_per_atom": 13.98, "magnetic_order": "none", "formation_energy_with_spin_orbit_eV_per_atom": -0.256, "band_gap_with_spin_orbit_eV": 0.0, "states_at_fermi_level_with_spin_orbit_per_eV_per_atom": 0.66, "dimensions_of_bonding": 3, "is_polar": false, "nearest_neighbours_Å": {"W–Rh": 2.61, "Rh–Rh": 2.68, "Rh–Zn": 2.71}, "neighbours": {"W": "12 Rh (4 at 2.61, 4 at 2.71 and 4 at 2.76 Å) [cuboctahedron]", "Rh1": "4 Zn at 2.71 Å and 8 Rh at 2.73 Å [cuboctahedron]", "Rh2": "8 Rh (4 at 2.68 and 4 at 2.71 Å) and 4 W at 2.76 Å [cuboctahedron]", "Rh3": "8 Rh (4 at 2.68 and 4 at 2.69 Å) and 4 W at 2.71 Å [cuboctahedron]", "Rh4": "2 W at 2.61 Å, 8 Rh (2 at 2.69, 4 at 2.71 and 2 at 2.73 Å) and 2 Zn at 2.73 Å [cuboctahedron]", "Zn": "12 Rh (4 at 2.71 and 8 at 2.73 Å) [cuboctahedron]"}, "shortest_distances_of_other_pairs_Å": {"W–Zn": 3.73, "W–W": 3.83, "Zn–Zn": 3.83}, "lowest_mixture_of_other_formulas": [{"formula": "WRh5", "space_group": "Cmmm", "share_of_atoms": 0.6, "formation_energy_eV_per_atom": -0.202, "structure_is_from": "Alexandria"}, {"formula": "WRh3", "space_group": "P6_3/mmc", "share_of_atoms": 0.2, "formation_energy_eV_per_atom": -0.28, "structure_is_from": "the Materials Project"}, {"formula": "WRh6Zn5", "space_group": "Cmmm", "share_of_atoms": 0.2, "formation_energy_eV_per_atom": -0.452, "structure_is_by_analogy": true}], "energy_above_that_mixture_meV_per_atom": 5}, "structure": {"cell": {"a": 3.829, "c": 11.441}, "sites": [["W", "2g", 0, 0, 0.3258], ["Rh", "1c", 0.5, 0.5, 0], ["Rh", "2e", 0, 0.5, 0.5], ["Rh", "2h", 0.5, 0.5, 0.3358], ["Rh", "4i", 0, 0.5, 0.1704], ["Zn", "1a", 0, 0, 0]], "relaxed_in": "r²SCAN", "before_relaxation": {"source": "a calculated one from the Alexandria database", "space_group": "P4/mmm", "cell": {"a": 3.864, "c": 11.575}, "sites": [["W", "2g", 0, 0, 0.3262], ["Rh", "1c", 0.5, 0.5, 0], ["Rh", "2e", 0, 0.5, 0.5], ["Rh", "2h", 0.5, 0.5, 0.3359], ["Rh", "4i", 0, 0.5, 0.1707], ["Zn", "1a", 0, 0, 0]]}}, "notes_on_the_results": {"notes": ["No lower state came from starting with parallel or opposed spins."]}, "run_times": {"relaxation_and_ground_state": ["The learned potential PET-MAD, first guess at the structure, which DFT may not use (12 atoms): 11 s on 4 vCPUs (Intel Xeon).", "r²SCAN single point, 9 runs (12 atoms): from 9 s (196 k-points, light settings) to 19 s (486 k-points) on 4 vCPUs, summing to 2.0 min.", "r²SCAN single point, 3 runs (24 atoms, spin-polarised, light settings): from 12 s (98 k-points) to 21 s (128 k-points) on 16 vCPUs (AMD EPYC), summing to 47 s.", "r²SCAN relaxation (12 atoms, 256 k-points, 5 steps): 12 s on 16 vCPUs (AMD EPYC).", "r²SCAN single point with band energies (12 atoms, 256 k-points, bands at 126 k-points): 11 s on 16 vCPUs (AMD EPYC).", "r²SCAN single point with density of states (12 atoms, 128 k-points, 1,024-point k-mesh for the density of states): 23 s on 4 vCPUs (AMD EPYC).", "r²SCAN+SOC single point with density of states (12 atoms, 128 k-points, 1,024-point k-mesh for the density of states): 32 s on 16 vCPUs (AMD EPYC).", "Together these used 38 vCPU-minutes."]}}